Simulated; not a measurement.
{"title": "HCl splitting its H–Cl bond, from starts over Ni and O, on bare NiO(100)", "sort": "an etchant's dissociation", "process": "chemical etching, by neutral molecules or atoms in a vacuum, with no ions, light or solvent", "equation": "the surface + HCl(g) → Cl (on 1 Ni) + H (on 1 O)", "notation": "A star marks an atom that is bound to the rest of the solid, a dot a dangling bond, and (g) one molecule or atom in the gas.", "surface": "bare NiO(100).", "molecules": ["HCl, hydrogen chloride"], "series": [{"series": "A molecule parts over two of the surface's atoms (the proton's relay: none; the surface: bare NiO(100); the atoms to which its halves are drawn: Ni and O)", "what_changes": "the etchant", "here": "HCl"}, {"series": "A molecule parts over two of the surface's atoms (the etchant: HCl; the proton's relay: none; the atoms to which its halves are drawn: a cation and O)", "what_changes": "the surface and its site", "here": "bare NiO(100); Ni and O"}], "method": {"slab": "The slab was cut from the bulk crystal, with 3 planes, of which the lowest is held. Its (111) planes of Ni have opposed moments, and the lattice is cubic, at that state's relaxed volume. Its back is bare and relaxed. For this record DFT relaxed all but the 32 held atoms of the slab's 96 (Ni₄₈O₄₈), in a periodic cell of 11.74 by 11.74 Å at 90° (1.38 nm²) that is 20 Å high.", "dft": "Plane-wave PAW DFT, with a cutoff of 540 eV (around which the plane waves fade out), the Γ point alone, Gaussian smearing of 0.01 eV and a dipole correction. Each gas is one molecule in a box, at the same cutoff. Structures were converged on r²SCAN+rVV10's own forces, to 0.03 eV/Å unless a doubt says otherwise, by our optimiser, in which a learned potential only chooses the next point. Each energy is then a single point with a search for lower electronic states, magnetic ones included. The values in HSE06-D3(BJ), rev-vdW-DF2, RPBE and ωB97M-V are such single points on r²SCAN+rVV10's structures, and not those methods' own minima or saddles. RPBE has no dispersion term, so can put a state that dispersion binds, as it does a large adsorbed molecule, far too high.", "search": "Paths were searched with the potential PET-MAD (PET-MAD-S 1.6, learned from r²SCAN without spin), with D3(BJ) added. From 4 choices of reacting atoms it relaxed 128 poses with the bonds half made, tried to climb from 4 of them to saddles, and drove the bonds from 16 other starts, and found 16 paths, repeats included. One of the lowest paths was then tried in DFT. A lower path, or another reaction altogether, may exist. Any barrier between the gas and the path's start wasn't searched for in DFT. Beside those counts, a second search from 24 new starts, with another learned potential, offered DFT no further path.", "zero_point_terms": "They are harmonic, from the vibrations of 12 atoms at and around the reacting bonds, with all the others held."}, "known_errors": ["This sort of step hasn't been checked against measurements. Where 17 saddles from the same search were set against experiments, mostly for small molecules on silicon and metals, r²SCAN+rVV10's energy from the gas was off by 0.38 eV on average (70% of their mean size), and too low in 16.", "In a random 44 steps with a whole barrier, a harder search from another seed moved that by a mean 0.04 eV (3%), and lowered no highest saddle by over 0.05 eV, but in two it found only a barrier 0.3 or 0.5 eV (5 or 48%) higher. Of eight with a partial or stray path, it lowered one by 1.05 eV (75% of those barriers' mean). Of 11 with no barrier, it gave a saddle in one. ", "Energies are electronic ones, extrapolated to no smearing, with no zero-point, thermal or entropy terms and no spin–orbit coupling. They hold for this slab and coverage, and the slab's size wasn't varied for this case."], "doubts": ["No Hubbard U is applied to Ni."], "reacting_bonds": {"mechanism_searched": "The molecule's Cl is drawn towards Ni, but may end elsewhere. Its H is drawn towards O, but may end elsewhere.", "site_and_mechanism": "over two bonded atoms", "bonds_to_break": ["Cl97–H98"], "pairs_that_the_search_drew_together": ["Ni65–Cl97", "O93–H98"]}, "outcome": "No barrier was found along this path. DFT followed it downhill to the reacted state. It starts 0.22 eV below the reactants apart, with the gas's nearest atom 2.6 Å from one of the surface's.", "values": [{"quantity": "barrier from the path's start to its end", "definition": "No saddle was found, in r²SCAN+rVV10. The other methods didn't test that.", "eV": {"r²SCAN+rVV10": 0.0}}, {"quantity": "reaction energy", "definition": "The energy of the path's end less that of the reactants apart. It's negative where the step releases energy. The product is the minimum in which this path ends, and may not be the lowest.", "eV": {"r²SCAN+rVV10": -1.26, "HSE06-D3(BJ)": -1.31, "rev-vdW-DF2": -1.1, "RPBE": -0.64, "ωB97M-V": -1.2}, "agreement": "The slab's 4 methods with dispersion agree on the sign, and span 0.21 eV, or 17% of r²SCAN+rVV10's value. RPBE, without dispersion, has the same sign as r²SCAN+rVV10.", "zero_point_term_to_add_eV": {"r²SCAN+rVV10": 0.14}}], "notes": ["A separate search over sites and conformers found no product of this equation alone that lies more than 0.05 eV below this path's.", "HSE06-D3(BJ)'s values are less sure, since the program warned of the surface before the step and the path's end (dispersion reference change).", "D3's coefficients for Ni switch near these structures, by a step of about 0.07 eV for each such atom, so HSE06-D3(BJ)'s values, and any that build on them, are less sure."], "states": {"about": "All of these are r²SCAN+rVV10's, unless a key names another method. An atom's number is its place in the cell, and a bonded neighbour is any atom within about 1.3 times the sum of the covalent radii, which at a saddle can be a mere contact. Energies count from the surface before the step, with any arriving gas far away. Stiff vibrations are the harmonic ones above 1300 cm⁻¹, of the atoms around the reacting bonds alone. Atoms' moments are Hirshfeld's. A slab's gap and edges are those of the whole thin slab at its k-points, surface states and underside included, so they aren't the material's own. Where a molecule has no bound empty level, its LUMO is a state of its box. The dipole is the whole cell's, and is positive where its positive end is on top.", "in_order": [{"state": "the surface before the step", "is": "a minimum", "bonded_neighbours_Å": {"Ni65": "O49 2.04, O93 2.07, O96 2.07, O84 2.08, O81 2.08", "O93": "Ni45 2.06, Ni65 2.07, Ni66 2.07, Ni77 2.08, Ni78 2.08"}, "bader_charges_e": {"Ni65": 1.25, "O93": -1.25}, "moments_muB": {"cell": 0.0, "Ni1": 1.6, "Ni2": 1.6, "Ni3": 1.6, "Ni4": 1.6}, "gap_eV": {"r²SCAN+rVV10": 1.88, "HSE06-D3(BJ)": 3.6}, "band_edges_from_the_vacuum_eV": {"r²SCAN+rVV10": {"highest_filled": -4.78, "lowest_empty": -2.9}, "HSE06-D3(BJ)": {"highest_filled": -5.6, "lowest_empty": -2.0}}, "dipole_e_Å": 0.0}, {"state": "the arriving gas", "is": "a molecule of HCl", "lengths_Å": {"Cl97–H98": 1.28}, "stiff_vibrations_per_cm": [2974], "bonded_neighbours_Å": {"Cl97": "H98 1.28", "H98": "Cl97 1.28"}, "bader_charges_e": {"Cl97": -0.29, "H98": 0.29}, "homo_lumo_gap_eV": {"r²SCAN+rVV10": 7.77, "HSE06-D3(BJ)": 8.29}}, {"state": "the path's start", "is": "no minimum, but the point from which DFT's free relaxation began, as the potential's search placed it", "energy_eV": -0.22, "lengths_Å": {"Cl97–H98": 1.29, "Ni65–Cl97": 3.97, "O93–H98": 2.63}}, {"state": "the path's end", "is": "a minimum", "energy_eV": -1.26, "lengths_Å": {"Cl97–H98": 1.99, "Ni65–Cl97": 2.3, "O93–H98": 1.0}, "stiff_vibrations_per_cm": [2991], "bonded_neighbours_Å": {"Ni65": "O84 2.03, O81 2.11, O96 2.13, O49 2.17, Cl97 2.30", "O93": "H98 1.00, Ni78 2.04, Ni66 2.16, Ni77 2.16", "Cl97": "Ni65 2.30", "H98": "O93 1.00"}, "bader_charges_e": {"Ni65": 1.23, "O93": -1.29, "Cl97": -0.68, "H98": 0.6, "sum over the atoms from the gas": -0.08}, "moments_muB": {"cell": 0.0, "Ni1": 1.61, "Ni73": 1.61, "Ni3": 1.6, "Ni2": 1.6}, "gap_eV": {"r²SCAN+rVV10": 1.8, "HSE06-D3(BJ)": 3.63}, "dipole_e_Å": -0.57}]}, "structures": {"about": "Positions in Å of the reacting groups and the atoms that hold them, with the vacuum along +z. The minima and saddles are r²SCAN+rVV10's. The slab is periodic in its plane, so two bonded atoms may be printed a cell apart.", "the path's start": "Ni45 10.27 13.20 8.07; O49 11.73 11.74 8.06; Ni65 11.73 11.73 10.11; Ni66 11.73 14.67 10.10; Ni77 8.79 11.73 10.10; Ni78 8.79 14.67 10.10; O81 13.19 13.20 10.12; O84 13.20 10.26 10.11; O93 10.26 13.20 10.17; O96 10.26 10.27 10.12; Cl97 10.93 12.53 13.92; H98 10.51 12.96 12.78", "the path's end": "Ni45 10.28 13.19 8.04; O49 11.72 11.74 8.09; Ni65 11.80 11.66 10.25; Ni66 11.77 14.72 10.11; Ni77 8.73 11.69 10.10; Ni78 8.71 14.74 10.12; O81 13.20 13.23 10.07; O84 13.22 10.23 10.08; O93 10.15 13.30 10.32; O96 10.22 10.26 10.07; Cl97 11.49 11.98 12.51; H98 10.39 13.06 11.26"}, "run_times": ["search for the step's paths with the learned potential PET-MAD and D3(BJ) (98 atoms): 348 s on 16 vCPUs (Intel Xeon).", "starts for a second search with the learned potential PET-MAD and D3(BJ) (98 atoms): 129 s on 8 vCPUs (Intel Xeon).", "searches for saddles and their ends with a learned potential, and not DFT (98 atoms): 6 s on one shared H100.", "r²SCAN+rVV10 relaxation, with the learned potential PET-MAD choosing the steps, 3 runs (96 to 98 atoms): 244 to 473 s each on 16 vCPUs (AMD EPYC, Intel Xeon).", "r²SCAN+rVV10 single point, with a search for lower electronic states, 5 runs (96 to 98 atoms): 424 to 4,203 s each on 16 vCPUs (AMD EPYC, Intel Xeon).", "r²SCAN+rVV10 relaxation of a molecule in the DFT code, with the learned potential PET-MAD choosing the steps (2 atoms): 11 s on 8 vCPUs (AMD EPYC).", "r²SCAN+rVV10 single point of a molecule in the DFT code, with a search for lower electronic states (2 atoms): 15 s on 8 vCPUs (AMD EPYC).", "r²SCAN+rVV10 search for saddles and their ends in the DFT code, with the learned potential PET-MAD choosing the steps (98 atoms): 377 s on 16 vCPUs (AMD EPYC).", "search for the lowest product with the learned potential PET-MAD and D3(BJ) (98 atoms): 211 s on 16 vCPUs (AMD EPYC).", "rev-vdW-DF2 single point of a molecule in the DFT code, with a search for lower electronic states (2 atoms): 12 s on 8 vCPUs (AMD EPYC).", "RPBE single point of a molecule in the DFT code, with a search for lower electronic states (2 atoms): 6 s on 8 vCPUs (AMD EPYC).", "HSE06-D3(BJ) single point of a molecule in the DFT code, with a search for lower electronic states (2 atoms): 14 s on 8 vCPUs (AMD EPYC).", "ωB97M-V single point of a molecule in the DFT code, with a search for lower electronic states (2 atoms): 33 s on 8 vCPUs (AMD EPYC).", "rev-vdW-DF2 single point, with a search for lower electronic states, 2 runs (96 to 98 atoms): 376 to 523 s each on 16 vCPUs (AMD EPYC, Intel Xeon).", "RPBE single point, with a search for lower electronic states, 2 runs (96 to 98 atoms): 239 to 271 s each on 16 vCPUs (Intel Xeon).", "HSE06-D3(BJ) single point, with a search for lower electronic states (96 atoms): 19 s on one H200.", "ωB97M-V single point, with a search for lower electronic states, 2 runs (96 to 98 atoms): 44 to 49 s each on one H100.", "HSE06-D3(BJ) single point, with a search for lower electronic states (98 atoms): 19 s on one H100.", "r²SCAN+rVV10 force constants by finite differences in the DFT code, 2 runs (96 to 98 atoms): 1,317 to 1,900 s each on 16 vCPUs (AMD EPYC, Intel Xeon).", "r²SCAN+rVV10 force constants by finite differences in the DFT code (2 atoms): 27 s on 8 vCPUs (AMD EPYC)."]}